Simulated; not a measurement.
{"formula": "CsSiTe3", "space_group": "Cc", "property": "band gap under pressure", "method": {"name": "r²SCAN+rVV10, from cells of slightly less and more volume with the shape and atoms relaxed, at 0 K", "program": "dft", "known_error": "In our tests of r²SCAN on nine mostly stiff crystals without moments, the gap's dE/d ln V was on average 1.0 eV from the measured one and its dE/dP 7 meV per GPa, though a soft crystal's error per GPa can be many times that."}, "notes": ["The slopes leave out spin–orbit coupling, which can change them.", "The remaining notes are on the crystal's structure and ground state.", "The gap in r²SCAN+rVV10 is typically 20 to 30% too narrow, by our tests.", "With spin–orbit coupling a gap in r²SCAN+rVV10 is usually too narrow, so it needn't be nearer the real one than the gap without."], "structure": {"cell": {"a": 8.299, "b": 14.002, "c": 13.377, "beta": 101.33}, "sites": [["Cs", "4a", 0, 0.0959, 0], ["Cs", "4a", 0.1007, 0.2513, 0.2678], ["Si", "4a", 0.0951, 0.4215, 0.7146], ["Si", "4a", 0.4532, 0.0553, 0.4697], ["Te", "4a", 0.1515, 0.266, 0.808], ["Te", "4a", 0.239, 0.3669, 0.0001], ["Te", "4a", 0.2545, 0.1512, 0.5376], ["Te", "4a", 0.3408, 0.477, 0.2209], ["Te", "4a", 0.3575, 0.005, 0.2823], ["Te", "4a", 0.4852, 0.118, 0.0296]], "relaxed_in": "r²SCAN+rVV10", "starting_structure": "a calculated one from the Materials Project"}, "values": {"gap_slope_with_pressure_meV_per_GPa": -123, "gap_slope_with_log_volume_eV": 1.73, "least_direct_gap_slope_with_log_volume_eV": 1.73, "hydrostatic_bulk_modulus_GPa": 14.1}, "ground_state": {"method": "r²SCAN+rVV10", "program": "dft", "energy_above_hull_meV_per_atom": 0, "band_gap_eV": 1.41, "band_gap_with_spin_orbit_eV": 1.28, "magnetic_order": "none"}, "notes_on_the_results": {"notes": ["With 2% less and more volume (steps of 0.02 in ln V), and the shape and atoms relaxed, the pressure changes by +0.30 and −0.26 GPa, which is a bulk modulus of 14.1 GPa. Each 1% of volume changes a by 0.47%, b by 0.20% and c by 0.28%, and the angles too.", "The r²SCAN+rVV10 gap changes by −35 meV when squeezed and by +34 meV when stretched, so dE/d ln V is 1.73 eV and dE/dP is −122.7 meV per GPa.", "The gap stays direct, so the least direct gap has nearly the same slope."]}, "run_times": {"this_property": ["r²SCAN+rVV10 relaxation in a fixed cell, 9 runs (20 atoms, 63 k-points): from 45 s (3 steps) to 2.4 min (7 steps) on 16 vCPUs (AMD EPYC), summing to 13 min.", "r²SCAN+rVV10 single point with band energies, 3 runs (20 atoms): from 22 s (18 k-points, bands at 30 k-points) to 26 s (12 k-points, bands at 32 k-points) on 16 vCPUs (AMD EPYC), summing to 72 s.", "Together these used 3.9 vCPU-hours."]}}